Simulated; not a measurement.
{"formula": "Ba2Bi3", "space_group": "Immm", "property": "electric field gradients and quadrupole couplings", "method": {"name": "r²SCAN+rVV10", "program": "dft", "known_error": "In our tests on 74 crystals, 83 quadrupole couplings of various elements lay typically 10% from the measured ones, and within 25% four times in five, though small ones can be far off."}, "notes": ["The gradients are for atoms at rest. Vzz is the tensor's principal value of largest size. A coupling is the size of eQVzz/h, for the isotope's tabulated quadrupole moment Q (Stone, IAEA, INDC(NDS)-0833, 2021, and for Bi arXiv:2503.19488). A site's number counts its element's sites in the structure's order. The gradients are calculated with harder PAW data than usual, which can change the gradients at elements other than Bi by about a tenth.", "Spin–orbit coupling is left out, which can move the gradients at and beside Bi. In our tests it moved some heavy elements' by next to nothing, and Bi's in Bi₂Se₃ by over half."], "caution": "Some of these results are doubtful; see the notes after them.", "values": {"sites": {"Ba": {"Vzz_1e21_V_per_m2": 3.01, "asymmetry": 0.23, "isotope": "137Ba", "quadrupole_coupling_size_MHz": 17.2, "highest_NQR_line_MHz": 8.68}, "Bi1": {"Vzz_1e21_V_per_m2": -118, "asymmetry": 0.35, "Vzz_axis": "along c", "isotope": "209Bi", "quadrupole_coupling_size_MHz": 1207, "highest_NQR_line_MHz": 199}, "Bi2": {"Vzz_1e21_V_per_m2": -77.2, "asymmetry": 0.87, "Vzz_axis": "along c", "isotope": "209Bi", "quadrupole_coupling_size_MHz": 788, "highest_NQR_line_MHz": 123}}}, "structure": {"cell": {"a": 4.79, "b": 7.908, "c": 10.165}, "sites": [["Ba", "4i", 0, 0, 0.2766], ["Bi", "2b", 0, 0.5, 0.5], ["Bi", "4g", 0, 0.2955, 0]], "relaxed_in": "r²SCAN+rVV10", "starting_structure": "a measured one from the Crystallography Open Database"}, "ground_state": {"method": "r²SCAN+rVV10", "program": "dft", "energy_above_hull_meV_per_atom": 0, "magnetic_order": "none"}, "notes_on_the_results": {"notes": ["By Löwdin's projections, Bi1's p orbital along the axis of Vzz holds 1.43 electrons, and the two across it 0.91 each on average; Bi2's p orbital along the axis of Vzz holds 1.41 electrons, and the two across it 1.07 each on average. These counts move charge from anions to cations, so they compare only between sites with like neighbours, and to about 0.03 electron. They can explain a change of tens of percent in a gradient, but no smaller one.", "At Ba, a coarser mesh of k-points may change the gradient by up to a quarter, or by 0.04 × 10²¹ V/m² where it is small.", "Where the asymmetry is near 1, Vzz's sign and axis say little.", "The remaining notes are on the crystal's structure and ground state.", "Learned potentials relaxed some other structures of this formula and put them higher, and DFT didn't calculate them, so one may still be lower."]}, "run_times": {"this_property": ["r²SCAN+rVV10 single point with electric field gradients, 2 runs (5 atoms, 800 eV cutoff): 18 s (1,215 k-points) and 27 s (2,304 k-points) on 16 vCPUs (AMD EPYC).", "r²SCAN+rVV10 single point (5 atoms, 540 k-points): 25 s on 4 vCPUs (Intel Xeon).", "Together these used 14 vCPU-minutes."]}}